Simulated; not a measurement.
{"formula": "BaPdSe2", "space_group": "Cmcm", "property": "band gap", "method": {"name": "HSE06, without phonons or spin–orbit coupling, but for the values that name the coupling", "program": "dft", "known_error": "In our tests on nine compounds of Pd, Pt or Ir without moments, none an oxide, fluoride or chloride, HSE06 missed the measured gap by 0.3 eV on average, either way."}, "notes": ["The change that spin–orbit coupling makes to the gap is from HSE06 made self-consistent with it.", "Coordinates of k are in the reciprocal axes of the conventional cell."], "values": {"band_gap_eV": 1.02, "gap_type": "indirect, but nearly direct", "valence_top_at": "zone-boundary point k = (0, 1, 0)", "conduction_bottom_at": "Γ", "least_direct_gap_eV": 1.04, "least_direct_gap_at": "Γ", "band_gap_with_spin_orbit_eV": 0.99, "valence_top_with_spin_orbit_at": "near k = (0, 0.5, 0)", "least_direct_gap_with_spin_orbit_eV": 1.0}, "structure": {"cell": {"a": 7.083, "b": 11.057, "c": 5.739}, "sites": [["Ba", "4c", 0, 0.3513, 0.25], ["Pd", "4a", 0, 0, 0], ["Se", "8g", 0.2401, 0.1004, 0.25]], "relaxed_in": "r²SCAN+rVV10", "starting_structure": "a calculated one from the Alexandria database"}, "ground_state": {"method": "r²SCAN+rVV10", "program": "dft", "energy_above_hull_meV_per_atom": 32, "band_gap_eV": 0.23, "magnetic_order": "none"}, "run_times": {"this_property": ["HSE06 single point with band energies, 2 runs (8 atoms): 22 s (36 k-points, bands at 4 k-points) and 29 s (64 k-points, bands at 2 k-points) on 16 vCPUs (AMD EPYC).", "r²SCAN+SOC single point with band energies (8 atoms, 75 k-points, with a search for the band edges over many further k-points): 20 s on 16 vCPUs (AMD EPYC).", "HSE06+SOC single point with band energies (8 atoms, 36 k-points, bands at 2 k-points): 2.5 min on 16 vCPUs (AMD EPYC).", "r²SCAN single point, 2 runs (8 atoms): 8 s (48 k-points) and 23 s (192 k-points) on 4 vCPUs (AMD EPYC).", "r²SCAN single point with band energies (8 atoms, 96 k-points, bands at 115 k-points): 14 s on 16 vCPUs (AMD EPYC).", "r²SCAN single point with band energies (8 atoms, 96 k-points, bands at 11 k-points): 12 s on 4 vCPUs (AMD EPYC).", "Together these used 65 vCPU-minutes."]}}